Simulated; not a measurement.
{"formula": "CaBiO3", "space_group": "C2/c", "property": "elastic stiffness", "method": {"name": "r²SCAN, from the stresses under strains of about 1% with the atoms relaxed, at 0 K", "program": "dft", "known_error": "In our tests of r²SCAN on semiconductors and insulators without moments, the bulk modulus was typically 6% from the measured one (167 crystals), and the shear modulus 4%, mostly too high (57)."}, "notes": ["The constants are the independent ones, in Voigt's notation, with x along a and y in the plane of a and b.", "The first three moduli are a polycrystal's, as Hill's means of Reuss's and Voigt's bounds, and they give the sound speeds and the Debye temperature. The hydrostatic bulk modulus is a single crystal's, in the limit of zero pressure. The minimum conductivity is Cahill's estimate of what vibrations alone would carry in the same solid fully disordered, at high temperature, and isn't the crystal's.", "An elastically stable crystal can still have unstable vibrations.", "The values leave out spin–orbit coupling.", "The remaining notes are on the crystal's structure and ground state.", "The gap in r²SCAN is typically 20 to 30% too narrow, by our tests."], "values": {"bulk_modulus_GPa": 121, "shear_modulus_GPa": 49.2, "young_modulus_GPa": 130, "poisson_ratio": 0.32, "elastically_stable": true, "elastic_constants_GPa": {"C11": 208, "C12": 80.9, "C13": 94.0, "C22": 193, "C23": 92.1, "C33": 157, "C44": 36.8, "C55": 64.0, "C66": 58.0, "C15": 2.6, "C25": 9.3, "C35": -10.1, "C46": 2.0}, "density_g_per_cm3": 6.77, "hydrostatic_bulk_modulus_GPa": 120, "bulk_modulus_bounds_GPa": [120, 121], "shear_modulus_bounds_GPa": [47.2, 51.1], "universal_anisotropy_index": 0.42, "bulk_over_shear_modulus": 2.46, "young_moduli_along_x_y_z_GPa": [146, 131, 92.2], "linear_compressibilities_along_x_y_z_per_TPa": [2.21, 2.56, 3.55], "longitudinal_sound_speed_km_per_s": 5.24, "transverse_sound_speed_km_per_s": 2.69, "mean_sound_speed_km_per_s": 3.02, "debye_temperature_K": 368, "minimum_lattice_thermal_conductivity_W_per_m_K": 0.99}, "structure": {"cell": {"a": 10.481, "b": 5.914, "c": 10.019, "beta": 110.29}, "sites": [["Ca", "8f", 0.1439, 0.1821, 0.6238], ["Bi", "4c", 0.25, 0.25, 0], ["Bi", "4e", 0, 0.2913, 0.25], ["O", "8f", 0.0695, 0.2267, 0.0521], ["O", "8f", 0.1572, 0.4344, 0.8097], ["O", "8f", 0.1883, 0.057, 0.3906]], "relaxed_in": "r²SCAN", "starting_structure": "a calculated one from the Alexandria database"}, "ground_state": {"method": "r²SCAN", "program": "dft", "energy_above_hull_meV_per_atom": 39, "magnetic_order": "none"}, "notes_on_the_results": {"notes": ["The remaining notes are on the crystal's structure and ground state.", "Another structure of this formula, one from OQMD in space group R3, lies 39 meV per atom below the crystal."]}, "run_times": {"this_property": ["r²SCAN relaxation in a fixed cell for the elastic constants, 9 runs (20 atoms, 64 k-points): from 11 s (4 steps) to 51 s (7 steps) on 16 vCPUs, summing to 3.2 min."]}}